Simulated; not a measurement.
{"formula": "HfGeMoO6", "space_group": "P4_2nm", "property": "altermagnetism and spin splitting", "method": {"name": "r²SCAN+U (U = 2.7 eV on Mo)", "program": "dft", "known_error": "Its classing of a given order agreed with a second analysis for all 137 antiferromagnets in our tests, so it is as sure as the calculated order and structure."}, "notes": ["The values leave out spin–orbit coupling.", "The remaining notes are on the crystal's structure and ground state.", "The gap in r²SCAN+U may be too narrow, but a U on Mo or W can also open a gap in a crystal that is really a metal.", "r²SCAN+U can choose the wrong magnetic order, or give one to a crystal that really has none."], "structure": {"cell": {"a": 4.65, "c": 9.259}, "sites": [["Hf", "2a", 0, 0, 0], ["Ge", "2a", 0, 0, 0.3376], ["Mo", "2a", 0, 0, 0.6715], ["O", "4c", 0.1868, 0.1868, 0.4942], ["O", "4c", 0.1936, 0.1936, 0.1813], ["O", "4c", 0.2117, 0.2117, 0.8365]], "relaxed_in": "r²SCAN+U (U = 2.7 eV on Mo)", "starting_structure": "a calculated one from the Alexandria database"}, "values": {"is_altermagnet": false, "largest_spin_moment_within_a_sphere_μB": 1.12, "best_other_order_less_best_altermagnet_meV_per_magnetic_atom": -9.0}, "ground_state": {"method": "r²SCAN+U", "program": "dft", "energy_above_hull_meV_per_atom": 80, "magnetic_order": "antiferromagnetic"}, "notes_on_the_results": {"notes": ["In the calculated order, spins are opposed in all of the Mo–Mo pairs at 4.65 Å and in half at 5.68 Å. The real crystal's pattern can be another.", "It isn't an altermagnet, since a translation takes one spin's atoms to the other's, which makes the two spins' bands the same at every k-point. Of the orders that were searched, the best altermagnet lies 9 meV per Mo higher. That compares the best order of each sort on the structure and k-points of the search's rougher runs, and so leaves out what each gains by relaxing."]}}